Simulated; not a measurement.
{"title": "Ge₂H₆(g) → GeH₃* + GeH₃*, at an adatom and the nearest rest atom (bare Si and bare Si) on Si(111)-2×2 with adatoms", "sort": "dissociative adsorption", "process": "epitaxy on Si from the vapour, or its doping, pretreatment or contamination", "equation": "Ge₂H₆(g) → GeH₃* + GeH₃*", "surface": "Si(111)-2×2 with adatoms: one adatom over a second-layer atom (the T4 site) and one rest atom in each 2×2 unit, as a model of the clean face's larger reconstruction. It is clean. The site is an adatom and the nearest rest atom (Si and Si), which are bare. In the equation, * marks a group on the surface.", "molecules": ["digermane"], "series": [{"series": "dissociative adsorption, as the reaction changes (crystal: Si; face: (111)-2×2 with adatoms; cover of the other sites: none; at an adatom and the nearest rest atom (bare Si and bare Si))", "what_changes": "the reaction", "here": "Ge₂H₆(g) → GeH₃* + GeH₃*"}, {"series": "dissociative adsorption, as the crystal changes (reaction: Ge₂H₆(g) → GeH₃* + GeH₃*; face: (111)-2×2 with adatoms; cover of the other sites: none; site: an adatom and the nearest rest atom)", "what_changes": "the crystal", "here": "Si, at an adatom and the nearest rest atom (bare Si and bare Si)"}], "method": {"slab": "The slab has 8 atomic layers, and was built at the bulk's r²SCAN+rVV10 lattice constants. Its lowest two layers are held, as is the underside's ending of H. The top's reconstruction and cover were chosen, and weren't tested against others. For this record DFT relaxed all but the 36 held atoms of the slab's 111 (Si₉₉H₁₂), in a periodic cell of 13.31 by 13.31 Å at 60° (1.54 nm²) that is 30 Å high.", "dft": "Plane-wave PAW DFT in our DFT code, with a cutoff of 510 eV (around which the plane waves fade out), a 2×2 mesh of k-points shifted from Γ by 0.5 and 0.5 of a step, Gaussian smearing of 0.02 eV and a dipole correction. Each gas is one molecule in a box, at the same cutoff. Structures were converged on r²SCAN+rVV10's own forces, to 0.03 eV/Å unless a doubt says otherwise, by our optimiser, in which a learned potential only chooses the next point. Each energy is then a single point with a search for lower electronic states, magnetic ones included. The values in HSE06-D3(BJ), rev-vdW-DF2 and RPBE are such single points on r²SCAN+rVV10's structures, and not those methods' own minima or saddles. RPBE has no dispersion term, so can put a state that dispersion binds, as it does a large adsorbed molecule, far too high.", "search": "Paths were searched with the potential PET-MAD (PET-MAD-S 1.6, learned from r²SCAN without spin), with D3(BJ) added. From 4 choices of reacting atoms it relaxed 98 poses with the bonds half made, tried to climb from 14 of them to saddles, and drove the bonds from 10 other starts, and found 9 paths, repeats included. The choices were of these sorts: GeH₃ goes to the Si adatom and GeH₃ to the Si rest atom; GeH₃ goes to the Si rest atom and GeH₃ to the Si adatom. 3 of the lowest paths were then tried in DFT. The record gives one that runs downhill from the gas if there is one, and otherwise the lowest, preferring those without side reactions. Each saddle has a negative curvature in DFT, and was followed down on both sides. A lower path, or another reaction altogether, may exist. Any barrier between the gas and the path's start wasn't searched for in DFT.", "zero_point_terms": "They are harmonic, from the vibrations of 19 atoms at and around the reacting bonds, with all the others held. Each is for r²SCAN+rVV10's own states, and needn't suit a method whose value is between others.", "warnings": "The optimiser's points go through the program's interface for dynamics, which can warn of a trajectory's energy whenever the search jumps to an unrelated structure. A real change of electronic state at a given structure shows against its single point, and is then listed as a doubt."}, "known_errors": ["This sort of step missed our check against measurements. Against 3 measured activation energies of hydrides' and HCl's sticking on Si(001) and Ge(001), with zero-point terms added and the lowest of our mechanisms for each, r²SCAN+rVV10 was off by 0.33 eV on average (98% of their mean size), and too low in each. On the same structures the error was 0.26 eV (77%) in HSE06-D3(BJ), 0.21 eV (62%) in rev-vdW-DF2, 0.19 eV (57%) in RPBE. An apparent activation energy of sticking is only a rough measure of the saddle's energy from the gas.", "In 94 random steps of this kind, a second search with two to four times the tries found a path more than 0.1 eV lower, or one with no barrier, in 6, where barriers averaged 1.0 eV. Six slower ones hadn't ended, and neither search can find a mechanism that wasn't among its routes.", "On our structures, mostly of non-metals, VASP's single points repeated 133 of r²SCAN+rVV10's barriers to 0.008 eV on average (1% of their mean size), and 159 reaction energies to 0.012 eV (1%). A finer k-mesh moved such values by under 0.01 eV on average (under 1%), and by 0.17 eV at most.", "Energies are electronic ones, extrapolated to no smearing, with no zero-point, thermal or entropy terms and no spin–orbit coupling. They hold for this slab and coverage, and the slab's size wasn't varied for this case."], "reacting_bonds": {"site_and_mechanism": "GeH₃ goes to the Si rest atom and GeH₃ to the Si adatom", "bonds_to_form": ["Ge112–Si3", "Ge113–Si110"], "bonds_to_break": ["Ge112–Ge113"], "bonds_free_to_break_or_stay": ["Si110–Si4"]}, "outcome": "One saddle was found on the path.", "values": [{"quantity": "barrier", "definition": "The energy of the saddle less that of the adsorbed complex. The path itself starts 0.16 eV above the latter, and no barrier between those two was calculated.", "eV": {"r²SCAN+rVV10": 0.5, "HSE06-D3(BJ)": 0.52, "rev-vdW-DF2": 0.52, "RPBE": 0.51}, "agreement": "The slab's 3 methods with dispersion span 0.02 eV, or 4% of r²SCAN+rVV10's value.", "zero_point_term_to_add_eV": {"r²SCAN+rVV10": -0.02}}, {"quantity": "saddle's energy from the gas", "definition": "The energy of the saddle less that of the reactants apart. It's negative where the saddle lies below the gas's level.", "eV": {"r²SCAN+rVV10": 0.12, "HSE06-D3(BJ)": -0.06, "rev-vdW-DF2": 0.12, "RPBE": 0.73}, "agreement": "The slab's 3 methods with dispersion disagree on the sign, and span 0.18 eV, or 150% of r²SCAN+rVV10's value. RPBE, without dispersion, has the same sign as r²SCAN+rVV10.", "zero_point_term_to_add_eV": {"r²SCAN+rVV10": -0.02}}, {"quantity": "reverse barrier", "definition": "The energy of the saddle less that of the path's end.", "eV": {"r²SCAN+rVV10": 2.31, "HSE06-D3(BJ)": 2.41, "rev-vdW-DF2": 2.1, "RPBE": 2.21}, "agreement": "The slab's 3 methods with dispersion span 0.31 eV, or 13% of r²SCAN+rVV10's value.", "zero_point_term_to_add_eV": {"r²SCAN+rVV10": -0.06}}, {"quantity": "largest rise", "definition": "Each method's own largest rise from one state to a later one, between the reactants and the products, among the states that it calculated. In r²SCAN+rVV10 it's from the adsorbed complex to the saddle.", "eV": {"r²SCAN+rVV10": 0.5, "HSE06-D3(BJ)": 0.52, "rev-vdW-DF2": 0.52, "RPBE": 0.73}, "agreement": "The slab's 3 methods with dispersion span 0.02 eV, or 4% of r²SCAN+rVV10's value.", "zero_point_term_to_add_eV": {"r²SCAN+rVV10": -0.02}}, {"quantity": "adsorption energy", "definition": "The energy of the adsorbed complex less that of the reactants apart. It's negative where the gas binds, before it reacts. Only places near the reacting sites were searched.", "eV": {"r²SCAN+rVV10": -0.38, "HSE06-D3(BJ)": -0.58, "rev-vdW-DF2": -0.4, "RPBE": 0.22}, "agreement": "The slab's 3 methods with dispersion agree on the sign, and span 0.20 eV, or 53% of r²SCAN+rVV10's value. RPBE, without dispersion, has the opposite sign to r²SCAN+rVV10.", "zero_point_term_to_add_eV": {"r²SCAN+rVV10": 0.0}}, {"quantity": "reaction energy", "definition": "The energy of the path's end less that of the reactants apart. It's negative where the step releases energy. The product is the minimum in which this path ends, and may not be the lowest.", "eV": {"r²SCAN+rVV10": -2.18, "HSE06-D3(BJ)": -2.47, "rev-vdW-DF2": -1.98, "RPBE": -1.48}, "agreement": "The slab's 3 methods with dispersion agree on the sign, and span 0.49 eV, or 22% of r²SCAN+rVV10's value. RPBE, without dispersion, has the same sign as r²SCAN+rVV10.", "zero_point_term_to_add_eV": {"r²SCAN+rVV10": 0.04}}], "rate_constants": {"about": "log₁₀ of rates in s⁻¹ over one saddle at one site, by harmonic transition-state theory. Each takes its method's energies, and r²SCAN+rVV10's quantum vibrations of the atoms that the zero-point terms cover, with those under 50 cm⁻¹ raised to that. The spread is that of the methods with dispersion. It isn't the whole error, since tunnelling, other paths, anharmonic motion and the other atoms' entropy are left out. None is given where a barrier is too low for the theory, or from a molecule that the method binds by under 3kT. They haven't been checked against measurements, and aren't rates of growth or etching.", "tables": [{"of": "From the gas over the saddle. It's for a free site and an ideal gas at 1 Torr, and holds while adsorbed molecules mostly desorb again. None is given where they would mostly fill the site.", "rates": [{"celsius": 400, "log10_per_second": {"r²SCAN+rVV10": 0.4, "HSE06-D3(BJ)": 1.8, "rev-vdW-DF2": 0.4, "RPBE": -4.1}, "spread_in_decades": 1.4}, {"celsius": 600, "log10_per_second": {"r²SCAN+rVV10": 0.8, "HSE06-D3(BJ)": 1.9, "rev-vdW-DF2": 0.8, "RPBE": -2.7}, "spread_in_decades": 1.1}, {"celsius": 800, "log10_per_second": {"r²SCAN+rVV10": 1.1, "HSE06-D3(BJ)": 2.0, "rev-vdW-DF2": 1.1, "RPBE": -1.7}, "spread_in_decades": 0.9}, {"celsius": 1000, "log10_per_second": {"r²SCAN+rVV10": 1.3, "HSE06-D3(BJ)": 2.1, "rev-vdW-DF2": 1.3, "RPBE": -1.1}, "spread_in_decades": 0.8}]}, {"of": "From the adsorbed complex over the saddle. The molecule can desorb instead, so this doesn't rank gases by how readily they react.", "rates": [{"celsius": 400, "log10_per_second": {"r²SCAN+rVV10": 8.2, "HSE06-D3(BJ)": 8.1, "rev-vdW-DF2": 8.1, "RPBE": null}, "spread_in_decades": 0.1}, {"celsius": 600, "log10_per_second": {"r²SCAN+rVV10": 9.1, "HSE06-D3(BJ)": 9.0, "rev-vdW-DF2": 9.0, "RPBE": null}, "spread_in_decades": 0.1}, {"celsius": 800, "log10_per_second": {"r²SCAN+rVV10": 9.6, "HSE06-D3(BJ)": 9.5, "rev-vdW-DF2": 9.5, "RPBE": null}, "spread_in_decades": 0.1}, {"celsius": 1000, "log10_per_second": {"r²SCAN+rVV10": 10.0, "HSE06-D3(BJ)": 9.9, "rev-vdW-DF2": 9.9, "RPBE": null}, "spread_in_decades": 0.1}]}, {"of": "Backwards from the path's end over the saddle.", "rates": [{"celsius": 400, "log10_per_second": {"r²SCAN+rVV10": -4.5, "HSE06-D3(BJ)": -5.2, "rev-vdW-DF2": -3.0, "RPBE": -3.8}, "spread_in_decades": 2.2}, {"celsius": 600, "log10_per_second": {"r²SCAN+rVV10": -0.6, "HSE06-D3(BJ)": -1.2, "rev-vdW-DF2": 0.6, "RPBE": 0.0}, "spread_in_decades": 1.8}, {"celsius": 800, "log10_per_second": {"r²SCAN+rVV10": 1.9, "HSE06-D3(BJ)": 1.4, "rev-vdW-DF2": 2.8, "RPBE": 2.3}, "spread_in_decades": 1.4}, {"celsius": 1000, "log10_per_second": {"r²SCAN+rVV10": 3.6, "HSE06-D3(BJ)": 3.2, "rev-vdW-DF2": 4.4, "RPBE": 3.9}, "spread_in_decades": 1.2}]}]}, "notes": ["HSE06-D3(BJ)'s values are less sure, since the program warned of the saddle (dispersion reference change)."], "states": {"about": "All of these are r²SCAN+rVV10's, unless a key names another method. An atom's number is its place in the cell, and a bonded neighbour is any atom within about 1.3 times the sum of the covalent radii, which at a saddle can be a mere contact. Energies count from the surface before the step, with any arriving gas far away. An imaginary wavenumber is from DFT's curvature along a direction that the optimiser's model gave, so its size is a lower limit. Stiff vibrations are the harmonic ones above 1300 cm⁻¹, of the atoms around the reacting bonds alone. Bader's charges are left out where their basins were doubtful, and on a slab with covalent bonds between like atoms, where their signs can mislead. Löwdin's are on another scale, and are too positive by the electrons that their orbitals miss, as their mean shows. A slab's gap and edges are those of the whole thin slab at its k-points, surface states and underside included, so they aren't the material's own. Those points omit Γ, so they can overstate even the slab's gap, and serve only to compare states. Where a molecule has no bound empty level, its LUMO is a state of its box. The dipole is the whole cell's, and is positive where its positive end is on top.", "in_order": [{"state": "the surface before the step", "is": "a minimum", "lengths_Å": {"Si110–Si4": 2.47}, "bonded_neighbours_Å": {"Si3": "Si15 2.35, Si17 2.35, Si14 2.35", "Si4": "Si16 2.39, Si13 2.40, Si18 2.40, Si110 2.47", "Si110": "Si16 2.40, Si2 2.46, Si4 2.47, Si6 2.47"}, "loewdin_charges_e": {"Si3": -0.18, "Si4": 0.07, "Si110": 0.15, "mean of all atoms": 0.04}, "gap_eV": {"r²SCAN+rVV10": 0.8, "HSE06-D3(BJ)": 1.12}, "band_edges_from_the_vacuum_eV": {"r²SCAN+rVV10": {"highest_filled": -5.12, "lowest_empty": -4.32}, "HSE06-D3(BJ)": {"highest_filled": -5.25, "lowest_empty": -4.12}}, "dipole_e_Å": -0.23}, {"state": "the arriving gas", "is": "a molecule of Ge₂H₆", "lengths_Å": {"Ge112–Ge113": 2.4}, "stiff_vibrations_per_cm": [2136, 2141, 2145, 2146, 2155, 2156], "bonded_neighbours_Å": {"Ge112": "H119 1.52, H118 1.52, H117 1.52, Ge113 2.40", "Ge113": "H115 1.52, H116 1.52, H114 1.52, Ge112 2.40"}, "loewdin_charges_e": {"Ge112": 0.28, "Ge113": 0.28, "mean of all atoms": 0.04}, "homo_lumo_gap_eV": {"r²SCAN+rVV10": 6.99, "HSE06-D3(BJ)": 7.16}}, {"state": "the adsorbed complex", "is": "a minimum off the path, the lowest that was found with the gas whole, which may lie at another site", "energy_eV": -0.38, "lengths_Å": {"Ge112–Ge113": 2.4, "H119–Si11": 2.99, "Ge113–Si12": 3.89}, "stiff_vibrations_per_cm": [2094, 2102, 2106, 2122, 2131, 2138], "bonded_neighbours_Å": {"Si11": "Si21 2.35, Si13 2.35, Si24 2.35", "Si12": "Si23 2.39, Si22 2.40, Si14 2.40, Si109 2.47", "Ge112": "H118 1.53, H119 1.53, H117 1.53, Ge113 2.40", "Ge113": "H114 1.53, H115 1.53, H116 1.53, Ge112 2.40", "H119": "Ge112 1.53"}, "loewdin_charges_e": {"Si11": -0.18, "Si12": 0.07, "Ge112": 0.26, "Ge113": 0.24, "H119": -0.04, "mean of all atoms": 0.04}, "gap_eV": {"r²SCAN+rVV10": 0.76, "HSE06-D3(BJ)": 1.07}, "dipole_e_Å": -0.19}, {"state": "the path's start", "is": "a minimum", "energy_eV": -0.21, "lengths_Å": {"Ge112–Si3": 4.1, "Ge113–Si110": 3.57, "Ge112–Ge113": 2.42, "Si110–Si4": 2.46}}, {"state": "the saddle", "is": "a saddle", "energy_eV": 0.12, "lengths_Å": {"Ge112–Si3": 2.95, "Ge113–Si110": 2.89, "Ge112–Ge113": 2.59, "Si110–Si4": 2.47}, "angles_deg": {"Ge113–Ge112–Si3": 150, "Ge112–Ge113–Si110": 74, "Si4–Si110–Ge113": 134}, "imaginary_wavenumber_per_cm": 154, "stiff_vibrations_per_cm": [2025, 2041, 2088, 2108, 2115, 2159], "bonded_neighbours_Å": {"Si3": "Si15 2.34, Si17 2.35, Si14 2.35, Ge112 2.95", "Si4": "Si16 2.38, Si13 2.41, Si18 2.41, Si110 2.47", "Si110": "Si4 2.47, Si2 2.48, Si6 2.48, Si16 2.49, Ge113 2.89", "Ge112": "H118 1.52, H119 1.52, H117 1.52, Ge113 2.59, Si3 2.95", "Ge113": "H116 1.53, H115 1.53, H114 1.54, Ge112 2.59, Si110 2.89"}, "loewdin_charges_e": {"Si3": -0.11, "Si4": 0.05, "Si110": 0.16, "Ge112": 0.29, "Ge113": 0.16, "mean of all atoms": 0.04}, "gap_eV": {"r²SCAN+rVV10": 0.76, "HSE06-D3(BJ)": 1.07}, "dipole_e_Å": -0.14}, {"state": "the path's end", "is": "a minimum", "energy_eV": -2.18, "lengths_Å": {"Ge112–Si3": 2.38, "Ge113–Si110": 2.39, "Ge112–Ge113": 4.61, "Si110–Si4": 2.47}, "stiff_vibrations_per_cm": [2106, 2119, 2121, 2122, 2136, 2140], "bonded_neighbours_Å": {"Si3": "Si17 2.33, Si15 2.33, Si14 2.33, Ge112 2.38", "Si4": "Si16 2.36, Si13 2.42, Si18 2.42, Si110 2.47", "Si110": "Ge113 2.39, Si2 2.47, Si6 2.47, Si4 2.47, Si16 2.69", "Ge112": "H117 1.53, H119 1.53, H118 1.53, Si3 2.38", "Ge113": "H114 1.53, H116 1.53, H115 1.53, Si110 2.39"}, "loewdin_charges_e": {"Si3": 0.05, "Si4": 0.02, "Si110": 0.12, "Ge112": 0.23, "Ge113": 0.26, "mean of all atoms": 0.04}, "gap_eV": {"r²SCAN+rVV10": 0.71, "HSE06-D3(BJ)": 1.02}, "dipole_e_Å": -0.11}]}, "structures": {"about": "Positions in Å of the reacting groups and the atoms that hold them, with the vacuum along +z. The slab is periodic in its plane, so two bonded atoms may be printed a cell apart. The minima and saddles are r²SCAN+rVV10's.", "the path's start": "Si2 8.93 0.10 17.57; Si3 5.53 1.92 18.16; Si4 12.10 1.92 17.57; Si6 8.93 3.75 17.57; Si13 13.24 -0.13 17.05; Si14 6.58 0.13 17.06; Si15 3.46 1.93 17.04; Si16 9.98 1.93 16.44; Si17 6.58 3.72 17.06; Si18 13.24 3.97 17.06; Si110 10.00 1.92 18.85; Ge112 7.63 1.94 21.68; Ge113 9.93 1.94 22.42; H114 9.98 1.89 23.94; H115 10.69 0.73 21.88; H116 10.66 3.20 21.95; H117 7.34 0.70 20.84; H118 6.70 1.94 22.90; H119 7.34 3.18 20.85", "the saddle": "Si2 8.95 0.11 17.60; Si3 5.54 1.92 18.00; Si4 12.07 1.92 17.63; Si6 8.95 3.74 17.59; Si13 13.22 -0.11 17.07; Si14 6.62 0.08 17.02; Si15 3.40 1.92 17.04; Si16 9.99 1.93 16.45; Si17 6.62 3.76 17.02; Si18 13.22 3.96 17.07; Si110 9.97 1.92 18.94; Ge112 7.09 1.92 20.51; Ge113 9.36 1.90 21.76; H114 8.67 1.85 23.14; H115 10.26 0.66 21.75; H116 10.22 3.16 21.82; H117 7.31 0.57 19.84; H118 6.01 1.92 21.59; H119 7.32 3.26 19.84", "the path's end": "Si2 9.01 0.18 17.65; Si3 5.55 1.92 17.76; Si4 11.99 1.92 17.65; Si6 9.01 3.67 17.65; Si13 13.20 -0.09 17.09; Si14 6.69 0.02 17.02; Si15 3.34 1.92 17.01; Si16 9.98 1.92 16.40; Si17 6.68 3.82 17.02; Si18 13.20 3.94 17.09; Si110 9.99 1.92 19.09; Ge112 5.62 1.94 20.14; Ge113 10.03 1.92 21.47; H114 8.61 1.90 22.04; H115 10.77 0.68 21.98; H116 10.74 3.17 21.99; H117 6.36 0.70 20.65; H118 4.21 1.95 20.73; H119 6.37 3.17 20.63"}, "run_times": ["relaxations with the learned potential PET-MAD and D3(BJ) (111 atoms): 31 s on 8 vCPUs (AMD EPYC).", "search for the step's paths with the learned potential PET-MAD and D3(BJ) (119 atoms): 2,392 s on 16 vCPUs (Intel Xeon).", "r²SCAN+rVV10 relaxation in our DFT code, with the learned potential PET-MAD choosing the steps, 4 runs (111 to 119 atoms): 46 to 407 s each on 16 vCPUs (AMD EPYC).", "r²SCAN+rVV10 single point in our DFT code, with a search for lower electronic states, 7 runs (111 to 119 atoms): 126 to 292 s each on 16 vCPUs (AMD EPYC).", "r²SCAN+rVV10 relaxation of a molecule in our DFT code, with the learned potential PET-MAD choosing the steps (8 atoms): 21 s on 8 vCPUs (AMD EPYC).", "r²SCAN+rVV10 single point of a molecule in our DFT code, with a search for lower electronic states (8 atoms): 20 s on 8 vCPUs (AMD EPYC).", "r²SCAN+rVV10 search for saddles and their ends in our DFT code, with the learned potential PET-MAD choosing the steps (119 atoms): 1,041 s on 16 vCPUs (AMD EPYC).", "rev-vdW-DF2 single point of a molecule in our DFT code, with a search for lower electronic states (8 atoms): 14 s on 8 vCPUs (AMD EPYC).", "RPBE single point of a molecule in our DFT code, with a search for lower electronic states (8 atoms): 6 s on 8 vCPUs (AMD EPYC).", "HSE06-D3(BJ) single point of a molecule in our DFT code, with a search for lower electronic states (8 atoms): 18 s on 8 vCPUs (AMD EPYC).", "rev-vdW-DF2 single point in our DFT code, with a search for lower electronic states (111 atoms): 88 s on 16 vCPUs (AMD EPYC).", "RPBE single point in our DFT code, with a search for lower electronic states (111 atoms): 73 s on 16 vCPUs (AMD EPYC).", "HSE06-D3(BJ) single point in our DFT code, with a search for lower electronic states (111 atoms): 20 s on one H200.", "rev-vdW-DF2 single points on 3 structures in our DFT code, with a search for lower electronic states (119 atoms): 473 s on 16 vCPUs (AMD EPYC).", "RPBE single points on 3 structures in our DFT code, with a search for lower electronic states (119 atoms): 439 s on 16 vCPUs (AMD EPYC).", "HSE06-D3(BJ) single points on 3 structures in our DFT code, with a search for lower electronic states (119 atoms): 67 s on one H200.", "r²SCAN+rVV10 force constants by finite differences in our DFT code, 4 runs (111 to 119 atoms): 560 to 1,906 s each on 16 vCPUs (AMD EPYC).", "r²SCAN+rVV10 force constants by finite differences in our DFT code (8 atoms): 106 s on 8 vCPUs (AMD EPYC)."]}